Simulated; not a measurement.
{"formula": "K3Cu3Th2S7", "space_group": "Cmcm", "property": "the gap in a hybrid made for molecules, with unscreened exchange at long range", "method": {"name": "a long-range corrected hybrid, starting from the crystal as relaxed in r²SCAN", "program": "dft", "settings": {"hybrid": "CAM-B3LYP"}, "run_in": "CAM-B3LYP", "as_run": ["The DFT code calculated the crystal as relaxed in r²SCAN, with no atom moved, in CAM-B3LYP, which has 19% exact exchange at short range and 65% at long range, with parameters fitted to molecules."], "in_general": "CAM-B3LYP (Yanai et al., 2004) and LC-ωPBE (Vydrov and Scuseria, 2006) lack a crystal's screening. Spin–orbit coupling and zero-point motion are left out. Allowing for those, in our tests CAM-B3LYP's gaps were 1 to 3 eV too wide in semiconductors and main-group oxides, and LC-ωPBE's 4 to 5, reaching 5 and 7 with partly filled d shells. CAM-B3LYP was within about 1 eV in alkali halides and alkaline-earth fluorides. The DFT code gives the levels and the moments. Our own scripts find the band edges, taking levels between the k-mesh's points from a like hybrid of shorter range.", "caveats": ["Its structure was published in Pbcn, which lies within 0.1 Å of Cmcm, the group used here."]}, "notes": ["The DFT code calculated the crystal as relaxed in r²SCAN, with no atom moved, in CAM-B3LYP, which has 19% exact exchange at short range and 65% at long range, with parameters fitted to molecules."], "structure": {"cell": {"a": 4.057, "b": 14.172, "c": 24.698}, "sites": [["K", "4c", 0, 0.0693, 0.25], ["K", "8f", 0, 0.454, 0.5618], ["Cu", "4c", 0, 0.3417, 0.25], ["Cu", "8f", 0, 0.2627, 0.0372], ["Th", "8f", 0, 0.1904, 0.6418], ["S", "4c", 0, 0.7496, 0.25], ["S", "8f", 0, 0.1427, 0.532], ["S", "8f", 0, 0.1819, 0.1196], ["S", "8f", 0, 0.4346, 0.1728]], "relaxed_in": "r²SCAN", "starting_structure": "a calculated one from the Materials Project"}, "values": {"band_gap_by_CAM-B3LYP_in_eV": 5.15}, "notes_on_the_results": {"notes": ["Band gap (CAM-B3LYP): 5.15 eV, direct, at the zone-boundary point k = (0, 1, 0). r²SCAN's own gap is 1.61 eV, and direct. Here k is in the reciprocal axes of the conventional cell."]}, "run_times": {"this_calculation": ["CAM-B3LYP single point (30 atoms, 20 k-points): 3.6 min on 32 vCPUs (AMD EPYC).", "The DFT code, double-range-separated hybrid single point with band energies (30 atoms, 20 k-points, bands at 2 k-points): 10 min on 32 vCPUs (AMD EPYC).", "Together these used 7.4 vCPU-hours."]}}